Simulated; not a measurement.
{"formula": "Pd2Au2Zn7", "space_group": "C2/m", "property": "relaxed structure and formation energy", "method": {"name": "r²SCAN", "program": "dft", "known_error": "On alloys and other crystals with few anions or none in our tests, it missed measured formation enthalpies by 0.05 eV per atom and volumes by 1.5% on average. Its competing phases and elements may have used any of our builds. Put on one zero, their energies agreed within 0.13 meV per atom in nine of ten, but about one magnetic run in fifty ended in another state."}, "notes": ["The values with spin–orbit coupling rest on a further run, with no atom moved. All the others leave it out.", "The hull is built from a list of measured and predicted phases of these elements, in the same method. Most of those were relaxed by a learned potential and then loosely by DFT, which in a few left the potential's cell as it was.", "In our tests the cohesive energies of 22 transition metals missed by 0.4 eV per atom on average, and a compound carries its elements' errors in proportion.", "The states at the Fermi level are averaged over about 0.1 eV.", "A label such as Zn1 counts that element's sites, in the structure's order.", "The formation energy is relative to fcc Pd (ferromagnetic in r²SCAN, unlike the real metal; the moments lower that metal by about 10 meV per Pd atom), fcc Au and hcp Zn.", "Our list of phases has no other structure of this formula, so none was compared."], "structure": {"cell": {"a": 9.273, "b": 7.851, "c": 4.753, "beta": 98.86}, "sites": [["Pd", "4i", 0.2516, 0, 0.2966], ["Au", "4g", 0, 0.1914, 0], ["Zn", "2c", 0, 0, 0.5], ["Zn", "4i", 0.473, 0, 0.7379], ["Zn", "8j", 0.2386, 0.1723, 0.7564]], "relaxed_in": "r²SCAN", "before_relaxation": {"source": "a calculated one from the Alexandria database", "space_group": "C2/m", "cell": {"a": 9.533, "b": 7.977, "c": 4.722, "beta": 99.23}, "sites": [["Pd", "4i", 0.257, 0, 0.2853], ["Au", "4g", 0, 0.1905, 0], ["Zn", "2c", 0, 0, 0.5], ["Zn", "4i", 0.4673, 0, 0.7363], ["Zn", "8j", 0.2352, 0.1729, 0.7513]]}}, "values": {"formation_energy_eV_per_atom": -0.25, "energy_above_hull_meV_per_atom": 94, "cohesive_energy_eV_per_atom": 2.55, "band_gap_eV": 0.0, "states_at_fermi_level_per_eV_per_atom": 0.26, "unenhanced_sommerfeld_coefficient_mJ_per_K2_per_mol_of_atoms": 0.61, "density_g_per_cm3": 10.34, "volume_Å3_per_atom": 15.54, "magnetic_order": "none", "formation_energy_with_spin_orbit_eV_per_atom": -0.252, "band_gap_with_spin_orbit_eV": 0.0, "states_at_fermi_level_with_spin_orbit_per_eV_per_atom": 0.26, "dimensions_of_bonding": 3, "is_polar": false, "nearest_neighbours_Å": {"Zn–Zn": 2.39, "Pd–Zn": 2.58, "Au–Zn": 2.65}, "neighbours": {"Pd": "9 Zn at 2.58 to 2.89 Å and 2 Au at 2.95 Å", "Au": "8 Zn at 2.65 to 2.81 Å, 2 Pd at 2.95 Å and 1 Au at 3.01 Å", "Zn1": "2 Pd at 2.66 Å, 4 Zn at 2.72 Å and 4 Au at 2.81 Å", "Zn2": "4 Zn (1 at 2.39, 1 at 2.46 and 2 at 2.57 Å), 2 Pd at 2.58 and 2.70 Å and 2 Au at 2.72 Å", "Zn3": "5 Zn at 2.57 to 2.76 Å, 3 Pd (2 at 2.59 and 1 at 2.89 Å) and 2 Au at 2.65 and 2.74 Å"}, "lowest_mixture_of_other_formulas": [{"formula": "PdZn3", "space_group": "I4/mmm", "share_of_atoms": 0.545, "formation_energy_eV_per_atom": -0.376, "structure_is_from": "the Materials Project"}, {"formula": "AuZn", "space_group": "P2_13", "share_of_atoms": 0.364, "formation_energy_eV_per_atom": -0.232, "structure_is_by_analogy": true}, {"formula": "PdZn", "space_group": "P4/mmm", "share_of_atoms": 0.091, "formation_energy_eV_per_atom": -0.596, "structure_is_from": "the Materials Project"}], "energy_above_that_mixture_meV_per_atom": 94}, "notes_on_the_results": {"notes": ["DFT reaches this structure both by itself and after a learned potential has taken the relaxation's first steps. No distortion of lower symmetry was looked for, except any that an order of spins or orbitals brings, so the crystal may be unstable against one.", "The AuZn in the mixture lies 10 meV per atom below a measured form, which is in space group Pm-3m (COD 1510322).", "No lower state came from starting with parallel or opposed spins."]}, "run_times": {"relaxation_and_ground_state": ["The learned potential PET-MAD, first guess at the structure, which DFT may not use (11 atoms): 15 s on 4 vCPUs (AMD EPYC).", "r²SCAN single point, 4 runs (11 atoms): from 20 s (60 k-points, spin-polarised) to 22 s (216 k-points, light settings) on 4 vCPUs (Intel Xeon), summing to 86 s.", "r²SCAN single point, 9 runs: from 6 s (11 atoms, 224 k-points, spin-polarised, light settings) to 23 s (22 atoms, 108 k-points, spin-polarised, light settings) on 16 vCPUs, summing to 2.5 min.", "r²SCAN relaxation, 3 runs (11 atoms): from 4 s (90 k-points, 5 steps) to 19 s (216 k-points, 8 steps) on 16 vCPUs, summing to 37 s.", "r²SCAN single point with band energies (11 atoms, 256 k-points, bands at 393 k-points): 17 s on 16 vCPUs (Intel Xeon).", "r²SCAN single point with density of states (11 atoms, 135 k-points, 1,080-point k-mesh for the density of states): 19 s on 16 vCPUs (Intel Xeon).", "r²SCAN+SOC single point with density of states (11 atoms, 135 k-points, 1,080-point k-mesh for the density of states): 2.1 min on 16 vCPUs (Intel Xeon).", "Together these used 1.7 vCPU-hours."]}}